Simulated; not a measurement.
{"formula": "CsRbZnSn", "space_group": "P2_1/m", "property": "band gap", "method": {"name": "HSE06, without phonons or spin–orbit coupling, but for the values that name the coupling", "program": "dft", "known_error": "In our tests on 27 semiconductors to which it gave under 1 eV, HSE06 missed the measured gap by 0.2 eV on average."}, "notes": ["The change that spin–orbit coupling makes to the gap is from HSE06 made self-consistent with it."], "structure": {"cell": {"a": 6.786, "b": 6.809, "c": 7.674, "beta": 110.26}, "sites": [["Cs", "2e", 0.454, 0.25, 0.8332], ["Rb", "2e", 0.7987, 0.25, 0.5144], ["Zn", "2a", 0, 0, 0], ["Sn", "2e", 0.1976, 0.25, 0.2521]], "relaxed_in": "r²SCAN", "starting_structure": "a calculated one from the Open Quantum Materials Database"}, "values": {"band_gap_eV": 0.85, "gap_type": "direct", "valence_top_at": "Γ", "conduction_bottom_at": "Γ", "least_direct_gap_eV": 0.85, "band_gap_with_spin_orbit_eV": 0.85, "least_direct_gap_with_spin_orbit_eV": 0.85}, "ground_state": {"method": "r²SCAN", "program": "dft", "energy_above_hull_meV_per_atom": 0, "band_gap_eV": 0.65, "band_gap_with_spin_orbit_eV": 0.66, "magnetic_order": "none"}, "run_times": {"this_property": ["HSE06 single point with band energies (8 atoms, 48 k-points, bands at 6 k-points): 14 s on 16 vCPUs (AMD EPYC).", "HSE06 single point (8 atoms, 18 k-points): 11 s on 16 vCPUs (AMD EPYC).", "HSE06+SOC single point (8 atoms, 18 k-points): 52 s on 16 vCPUs (Intel Xeon).", "Together these used 21 vCPU-minutes."]}}